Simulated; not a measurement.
{"material": "amorphous SiO₂/largely crystalline HfO₂ with an oxide layer of 50% B and 50% Y", "family": "dipole layers between amorphous silica and largely crystalline hafnia", "design": {"dopant": "B", "codopant": "Y", "share": 50}, "added_cations_1e14_per_cm2": {"B": 3.63, "Y": 3.63}, "method": "Learned potentials made this structure. NEP89 quenched the two films, and PET-MAD relaxed them, and then, with every mass set to 25 u, melted the middle of the stack at 5000 K, held it at 3200 K for 4.5 ps, cooled it to 1400 K in 9 ps and then to 100 K, and relaxed it. r²SCAN at 500 eV (PAW, Γ point, dipole correction) then relaxed it for up to 12 steps, towards 0.12 eV/Å. Atoms tagged 0 stayed where the potentials put them, and those tagged 2 moved as one body. The undoped stacks' and crystalline oxides' values were calculated beforehand in the DFT code, with the same PAW files. A threshold shift is the vacuum step of a blank, which is the same stack with a layer of HfO₂, less this stack's.", "check_against_measurements": "This method missed its check: for six elements, differences between mean shifts were 0.32 V off, where 0.25 was allowed and predicting no change gives 0.44. That supports a large change's direction, and not its size. The other quantities are unchecked. No measured shift was compared for B. Measured with Y alone, in other stacks: −0.14 V for 0.1 nm of its oxide, and −0.22 V for 0.7 nm (Zheng et al., IEEE Transactions on Electron Devices, 2022).", "limits": "There is no silicon channel, gate metal or fixed charge, and the layer was put at the interface by hand. The potentials have no explicit long-range electrostatics. PET-MAD's energies favour large dipoles more than r²SCAN's do, so it probably exaggerates differences between layers. The slab's free faces can set its gap. The melt's height is fixed by an assumed volume for each oxide, which the added thickness mostly repeats.", "note": "This is one small glass. Its step scatters from glass to glass by 0.6 to 1.2 V, depending on the layer, so only the mean of many is a prediction. A state's shares are as the DFT code divides it among the atoms, and another division would give other shares.", "zero_of_the_shifts": "The blank only adds HfO₂ to HfO₂, which should shift nothing, yet its vacuum step lies 0.26 ± 0.05 V from that of the stack with no layer, for an unknown cause. So the zero of these shifts is unsure by about that much, and those from the blank were mostly more negative than the measured ones. This layer's mean shift is negative from the blank and positive from the stack with no layer, so the calculation doesn't show which way it moves a threshold.", "threshold_shift_of_all_cells_V": {"mean": -0.194, "standard_error": 0.08, "cells": 128, "mean_from_the_stack_with_no_layer": 0.071}, "r2SCAN": {"vacuum_step_hafnia_less_silica_eV": -2.214, "slab_gap_eV": 3.772, "highest_filled_state_shares": {"O": 0.93, "Si": 0.01, "Hf": 0.01, "Y": 0.04, "B": 0.02}, "lowest_empty_state_shares": {"O": 0.4, "Si": 0.0, "Hf": 0.6, "Y": 0.0, "B": 0.0}, "threshold_shift_V": 1.16, "largest_force_left_eV_per_angstrom": 0.127, "dopants": {"B": {"effective_coordination_number": 2.95, "oxygen_bond_angstrom": 1.373, "share_of_its_oxygens_on_Si": 0.17, "share_of_its_oxygens_on_Hf": 0.5}, "Y": {"effective_coordination_number": 4.17, "oxygen_bond_angstrom": 2.221, "share_of_its_oxygens_on_Si": 0.17, "share_of_its_oxygens_on_Hf": 0.61}}, "Si_O_Si_bridges": 46, "oxygens_on_one_Si": 4, "O_O_bonds": 0}, "structure_from_the_learned_potentials": {"cell_angstrom": [10.5, 10.5, 29.0], "elements": "O Si O O O Si Si Si Si O O Si O O Si O O Si O O O Si O O O O O Si Si Si O O O O O Si O Si O Si O O O Si Si O O O Si Si O O Si O Si O O O O O O Si O O Si O O O O O O Si Hf O O Hf O Hf O Hf O O Hf O Hf O O O O O Hf Hf Hf O O Hf O O O Hf O Hf O Hf O O O O Hf Hf Hf Hf O Hf O O O Hf O O O O O Hf O Hf O O O O Hf O O O O Hf O O O O O Hf O O O Y O B O O B O O O Y O O O Y O Y B B O", "tags": "00010110100001111010110111100011010001011100000110011110100001100101011122221121112222111111222122112222111122111222211221212211111221112122221111111111111111111111", "positions_angstrom": [[9.705, 2.914, 5.288], [5.353, 4.503, 6.699], [2.316, 9.972, 5.813], [6.121, 3.767, 10.61], [0.91, 6.389, 7.629], [9.068, 6.074, 12.059], [4.91, 0.072, 11.808], [0.956, 6.766, 6.03], [0.906, 7.577, 11.418], [6.154, 0.969, 7.895], [7.594, 1.298, 5.726], [10.492, 2.656, 8.439], [0.578, 3.699, 7.343], [7.724, 8.802, 9.999], [4.895, 2.723, 10.862], [1.54, 7.312, 9.973], [1.724, 10.215, 10.42], [9.18, 1.547, 6.065], [5.112, 10.131, 10.222], [6.654, 5.392, 6.32], [1.115, 3.803, 11.742], [1.916, 10.039, 12.02], [1.204, 1.643, 8.817], [10.164, 8.574, 11.114], [8.168, 6.696, 13.215], [5.459, 1.599, 11.888], [9.015, 4.463, 12.045], [7.882, 5.614, 7.325], [3.874, 9.891, 6.35], [2.011, 6.292, 8.815], [0.166, 6.404, 12.225], [6.258, 6.376, 9.847], [5.508, 2.968, 6.182], [2.835, 5.827, 12.239], [10.183, 0.298, 5.715], [0.75, 9.684, 6.278], [4.953, 0.424, 5.647], [7.632, 7.233, 9.596], [9.308, 1.839, 7.664], [2.469, 4.592, 11.292], [9.699, 0.148, 9.738], [3.632, 3.482, 11.447], [0.666, 5.363, 5.206], [6.073, 1.426, 6.329], [3.725, 6.947, 6.512], [9.153, 5.271, 6.481], [5.13, 4.514, 8.32], [2.275, 4.931, 9.668], [10.09, 3.459, 11.391], [10.303, 4.247, 6.022], [4.221, 5.457, 6.055], [9.933, 3.343, 9.78], [0.752, 0.136, 9.216], [8.569, 10.269, 12.084], [6.298, 4.795, 9.402], [3.804, 10.355, 7.914], [9.658, 2.103, 12.118], [2.442, 7.147, 5.576], [4.506, 8.368, 6.275], [0.769, 9.697, 7.912], [0.193, 8.203, 5.813], [8.982, 9.552, 10.693], [4.918, 10.101, 15.058], [7.91, 7.113, 7.976], [4.909, 0.551, 8.864], [1.938, 8.439, 12.348], [7.689, 4.542, 8.546], [4.428, 1.973, 9.492], [3.37, 6.848, 8.108], [3.355, 0.16, 12.333], [8.714, 6.478, 10.516], [9.654, 0.706, 12.836], [0.891, 6.524, 23.355], [0.882, 2.522, 21.787], [0.89, 5.047, 21.971], [4.388, 1.27, 23.367], [2.9, 6.125, 16.696], [1.169, 7.25, 16.355], [2.64, 5.373, 23.787], [1.026, 2.325, 19.706], [8.693, 9.225, 15.455], [4.747, 1.069, 17.844], [6.138, 3.933, 22.261], [6.14, 0.122, 23.794], [0.887, 1.267, 23.367], [7.886, 10.3, 21.973], [4.605, 8.886, 18.0], [2.666, 3.683, 20.131], [2.567, 8.875, 20.151], [0.77, 6.178, 18.144], [6.322, 4.894, 18.195], [4.354, 2.301, 19.49], [7.889, 6.523, 23.358], [4.385, 7.771, 21.78], [0.888, 10.302, 21.966], [9.674, 4.96, 18.606], [2.637, 2.564, 23.741], [7.884, 2.523, 21.781], [7.747, 0.93, 17.993], [9.463, 10.052, 18.215], [6.141, 7.813, 23.735], [7.888, 1.272, 23.365], [4.39, 10.298, 21.978], [2.638, 3.931, 22.265], [9.586, 3.64, 20.15], [2.592, 1.259, 19.299], [9.909, 0.541, 16.471], [4.406, 3.958, 18.157], [6.138, 9.185, 22.263], [9.638, 9.188, 22.252], [6.132, 10.269, 18.536], [2.578, 4.938, 18.262], [8.078, 3.576, 18.021], [4.389, 6.518, 23.362], [2.632, 7.816, 23.732], [9.631, 2.567, 23.743], [7.884, 7.773, 21.772], [0.886, 7.67, 19.664], [0.894, 3.653, 18.169], [9.64, 5.378, 23.785], [4.388, 5.047, 21.972], [0.695, 0.172, 12.901], [9.639, 7.818, 23.722], [4.288, 7.801, 19.675], [4.385, 2.519, 21.782], [2.637, 9.184, 22.258], [6.566, 3.368, 15.458], [6.122, 1.148, 20.003], [1.073, 5.73, 14.933], [6.126, 8.916, 20.162], [7.854, 7.505, 19.67], [9.64, 0.123, 23.783], [6.139, 5.372, 23.786], [9.624, 8.934, 20.067], [5.614, 9.534, 12.817], [7.89, 2.266, 19.64], [2.634, 0.121, 23.786], [8.034, 6.09, 18.218], [7.888, 5.05, 21.97], [0.891, 7.772, 21.769], [6.136, 2.564, 23.736], [9.637, 3.935, 22.266], [6.307, 3.67, 19.974], [2.35, 8.516, 15.48], [9.675, 6.409, 20.039], [3.478, 6.393, 14.234], [0.588, 8.745, 17.884], [10.288, 5.429, 15.336], [6.329, 5.567, 16.258], [9.73, 4.214, 15.524], [5.287, 9.172, 14.131], [4.856, 4.833, 14.53], [2.794, 6.425, 19.577], [9.85, 1.139, 19.426], [3.479, 10.057, 16.535], [5.401, 7.839, 14.47], [9.082, 0.876, 14.367], [7.78, 8.874, 18.174], [8.437, 2.606, 15.945], [5.873, 6.453, 19.397], [7.574, 7.298, 15.125], [5.87, 4.536, 15.337], [9.255, 10.42, 15.418], [9.664, 6.582, 15.877]]}, "structure_after_r2SCAN": {"cell_angstrom": [10.5, 10.5, 29.0], "elements": "O Si O O O Si Si Si Si O O Si O O Si O O Si O O O Si O O O O O Si Si Si O O O O O Si O Si O Si O O O Si Si O O O Si Si O O Si O Si O O O O O O Si O O Si O O O O O O Si Hf O O Hf O Hf O Hf O O Hf O Hf O O O O O Hf Hf Hf O O Hf O O O Hf O Hf O Hf O O O O Hf Hf Hf Hf O Hf O O O Hf O O O O O Hf O Hf O O O O Hf O O O O Hf O O O O O Hf O O O Y O B O O B O O O Y O O O Y O Y B B O", "tags": "00010110100001111010110111100011010001011100000110011110100001100101011122221121112222111111222122112222111122111222211221212211111221112122221111111111111111111111", "positions_angstrom": [[9.705, 2.914, 5.288], [5.353, 4.503, 6.699], [2.316, 9.972, 5.813], [6.12, 3.774, 10.618], [0.91, 6.389, 7.629], [9.08, 6.077, 12.053], [5.0, 0.046, 11.769], [0.956, 6.766, 6.03], [0.923, 7.556, 11.409], [6.154, 0.969, 7.895], [7.594, 1.298, 5.726], [10.492, 2.656, 8.439], [0.578, 3.699, 7.343], [7.75, 8.794, 9.987], [4.918, 2.709, 10.875], [1.524, 7.3, 9.96], [1.833, 10.18, 10.34], [9.18, 1.547, 6.065], [5.164, 10.112, 10.191], [6.654, 5.392, 6.32], [1.135, 3.841, 11.731], [2.025, 9.998, 11.929], [1.204, 1.643, 8.817], [10.186, 8.562, 11.115], [8.172, 6.693, 13.2], [5.518, 1.579, 11.881], [9.045, 4.461, 12.066], [7.882, 5.614, 7.325], [3.874, 9.891, 6.35], [2.011, 6.292, 8.815], [0.177, 6.409, 12.242], [6.271, 6.37, 9.861], [5.508, 2.968, 6.182], [2.918, 5.858, 12.104], [10.183, 0.298, 5.715], [0.75, 9.684, 6.278], [4.953, 0.424, 5.647], [7.643, 7.222, 9.592], [9.308, 1.839, 7.664], [2.505, 4.578, 11.24], [9.757, 0.149, 9.767], [3.627, 3.436, 11.444], [0.666, 5.363, 5.206], [6.073, 1.426, 6.329], [3.725, 6.947, 6.512], [9.153, 5.271, 6.481], [5.13, 4.514, 8.32], [2.277, 4.908, 9.626], [10.121, 3.492, 11.357], [10.303, 4.247, 6.022], [4.221, 5.457, 6.055], [9.941, 3.388, 9.758], [0.794, 0.131, 9.203], [8.611, 10.268, 12.06], [6.298, 4.791, 9.4], [3.804, 10.355, 7.914], [9.706, 2.111, 12.046], [2.442, 7.147, 5.576], [4.506, 8.368, 6.275], [0.769, 9.697, 7.912], [0.193, 8.203, 5.813], [9.012, 9.532, 10.67], [5.283, 10.112, 15.005], [7.91, 7.113, 7.976], [4.909, 0.551, 8.864], [1.988, 8.416, 12.291], [7.689, 4.542, 8.546], [4.432, 1.958, 9.514], [3.37, 6.848, 8.108], [3.449, 0.106, 12.311], [8.734, 6.464, 10.507], [9.767, 0.692, 12.699], [1.099, 6.398, 22.815], [1.09, 2.396, 21.247], [1.098, 4.921, 21.431], [4.597, 1.144, 22.828], [3.237, 6.166, 16.282], [1.473, 7.264, 15.902], [2.848, 5.248, 23.247], [1.222, 2.194, 19.145], [9.399, 9.313, 15.546], [5.022, 1.082, 17.345], [6.346, 3.807, 21.721], [6.349, -0.004, 23.254], [1.095, 1.141, 22.827], [8.095, 10.175, 21.433], [4.733, 8.891, 17.558], [2.881, 3.547, 19.6], [2.774, 8.758, 19.642], [1.001, 6.066, 17.621], [6.484, 4.774, 17.76], [4.581, 2.223, 18.975], [8.097, 6.397, 22.818], [4.593, 7.645, 21.24], [1.097, 10.176, 21.426], [9.868, 4.823, 17.977], [2.845, 2.438, 23.202], [8.092, 2.398, 21.242], [8.026, 0.813, 17.382], [9.719, 9.888, 17.664], [6.349, 7.687, 23.195], [8.096, 1.146, 22.826], [4.598, 10.172, 21.439], [2.847, 3.806, 21.726], [9.795, 3.539, 19.594], [2.79, 1.154, 18.636], [10.617, 0.687, 16.236], [4.602, 3.869, 17.632], [6.346, 9.059, 21.723], [9.846, 9.062, 21.712], [6.35, 10.177, 17.944], [2.781, 4.847, 17.735], [8.173, 3.462, 17.602], [4.597, 6.392, 22.822], [2.84, 7.69, 23.193], [9.839, 2.442, 23.204], [8.092, 7.647, 21.233], [1.106, 7.506, 19.155], [1.132, 3.547, 17.664], [9.848, 5.252, 23.245], [4.596, 4.921, 21.432], [0.801, 0.181, 12.762], [9.847, 7.693, 23.183], [4.488, 7.715, 19.153], [4.593, 2.394, 21.242], [2.845, 9.058, 21.718], [6.745, 3.203, 14.93], [6.389, 1.01, 19.455], [1.329, 5.456, 14.777], [6.344, 8.825, 19.613], [8.054, 7.395, 19.12], [9.848, -0.002, 23.243], [6.347, 5.246, 23.246], [9.796, 8.815, 19.506], [5.724, 9.476, 12.725], [8.143, 2.101, 19.137], [2.842, -0.004, 23.246], [8.21, 6.021, 17.591], [8.096, 4.925, 21.43], [1.099, 7.647, 21.229], [6.344, 2.438, 23.197], [9.845, 3.809, 21.726], [6.438, 3.541, 19.499], [2.653, 8.555, 15.079], [9.846, 6.292, 19.439], [3.886, 6.406, 13.965], [0.934, 8.652, 17.456], [10.527, 5.42, 15.145], [6.472, 5.37, 15.802], [9.818, 4.36, 15.688], [5.563, 9.161, 14.074], [5.048, 4.675, 14.026], [3.004, 6.301, 19.093], [10.019, 1.017, 18.966], [3.566, 10.187, 16.232], [5.723, 7.839, 14.428], [9.344, 0.852, 14.273], [7.948, 8.714, 17.58], [8.558, 2.554, 15.594], [6.09, 6.363, 18.905], [7.797, 7.209, 15.197], [6.05, 4.372, 14.84], [9.879, 10.534, 15.288], [10.001, 6.705, 15.375]]}, "run_times": ["melt and quench of 2 cells with the learned potential PET-MAD, 64 runs (164 atoms): 2,114 to 5,485 s each on 4 vCPUs (AMD EPYC, Intel Xeon).", "r²SCAN relaxation, 128 runs (164 atoms): 118 to 1,173 s each on 16 vCPUs (AMD EPYC, Intel Xeon).", "HSE06 single point, 4 runs (164 atoms): 602 to 1,145 s each on 16 vCPUs (Intel Xeon)."]}